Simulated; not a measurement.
{"formula": "Ba3Sr3PuO8", "space_group": "R-3m", "property": "effective masses", "method": {"name": "r²SCAN without spin–orbit coupling or phonons, as the bare bands' conductivity masses, averaged over each edge's carriers at 300 K", "program": "The DFT code and BoltzTraP2 26.3.1"}, "notes": ["A carrier's mass is the harmonic mean over directions.", "The distance to the next band is the least at one k-point, among the states within 0.1 eV of the edge.", "A density-of-states mass is that of one band with both spins which would hold as many carriers.", "The moments are held in their order, which a real crystal may have lost at 300 K. Another order, even of nearly the same energy, can halve or double a heavy mass.", "In reality an actinide's 5f bands are much changed by spin–orbit coupling and by correlation, which are left out, so the figures for any edge that is made of them are only a rough guide.", "Coordinates of k are in the reciprocal axes of the conventional cell.", "The remaining notes are on the crystal's structure and ground state.", "A partly filled 5f shell has several states in r²SCAN, and a calculation can end in one that is up to 0.1 eV per atom above the lowest, with another gap and another ranking of the magnetic orders.", "r²SCAN puts the filled 5f levels of plutonium too high and the empty ones too low, so the real gap may be much wider than r²SCAN's, as it was by 1.5 to 2 eV in our tests of three dioxides.", "r²SCAN can choose the wrong magnetic order, or give one to a crystal that really has none."], "caution": "Some of these results are doubtful; see the notes after them.", "values": {"electron_mass_mₑ": 2.7, "electron_masses_by_direction_mₑ": {"in the ab plane": 3.4, "along c": 1.9}, "electron_density_of_states_mass_mₑ": 1.6, "effective_density_of_conduction_states_at_300_K_per_cm3": 5.2e+19, "conduction_bottom_at": "zone-boundary point k = (0, 0, 1.5)", "distance_to_the_next_conduction_band_of_its_spin_eV": 0.47, "distance_to_the_conduction_bottom_of_the_other_spin_eV": 0.69, "hole_mass_mₑ": 13, "hole_masses_by_direction_mₑ": {"in the ab plane": 29, "along c": 6.2}, "hole_density_of_states_mass_mₑ": 8.4, "effective_density_of_valence_states_at_300_K_per_cm3": 6.1e+20, "valence_top_at": "Γ", "distance_to_the_next_valence_band_of_its_spin_eV": 0.09, "distance_to_the_valence_top_of_the_other_spin_eV": 1.91}, "structure": {"cell": {"a": 7.384, "c": 18.79}, "sites": [["Ba", "9d", 0.5, 0, 0.5], ["Sr", "9e", 0.5, 0, 0], ["Pu", "3a", 0, 0, 0], ["O", "6c", 0, 0, 0.2564], ["O", "18h", 0.1451, 0.8549, 0.068]], "relaxed_in": "r²SCAN", "starting_structure": "a calculated one from the Alexandria database"}, "ground_state": {"method": "r²SCAN", "program": "dft", "energy_above_hull_meV_per_atom": 48, "magnetic_order": "ferromagnetic", "kind_of_order_is_decided_in_this_method": false}, "notes_on_the_results": {"notes": ["The gap of these bands, 1.08 eV, is well under HSE06's, 3.15, so their edges may be other states than the real ones, or have other shapes.", "The remaining notes are on the crystal's structure and ground state.", "The ground state's moments on plutonium are the spins alone, without the orbital moments that spin–orbit coupling brings. The real moments on plutonium, and their order, may be quite different, or they may vanish.", "The magnetic order is undecided, since the lowest states are too close to rank with confidence.", "The magnetic order is in doubt, since the runs that ranked the orders may have filled the orbitals differently."], "on_the_method": {"known_error": "We have no test on magnets or on bands as narrow as its holes', whose masses depend strongly on the functional, and whose real carriers often hop as small polarons."}}, "run_times": {"this_property": ["r²SCAN single point with band energies, 4 runs (15 atoms, 5×5×5 k-mesh, spin-polarised): from 36 s (bands at 32 k-points) to 82 s (bands at 320 k-points) on 16 vCPUs (Intel Xeon), summing to 4.3 min.", "BoltzTraP2, band interpolation and Boltzmann transport (15 atoms, 5 bands, 164 irreducible k-points): 4 s on 4 vCPUs (AMD EPYC).", "Together these used 69 vCPU-minutes."]}}